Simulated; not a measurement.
{"formula": "EuAgScS3", "space_group": "C2/m", "property": "band gap", "method": {"name": "HSE06, without phonons or spin–orbit coupling", "program": "our DFT code", "known_error": "In our tests on three rock-salt chalcogenides of divalent europium, HSE06's gap was 1 to 1.5 eV narrower than the measured one, and we have no test on its other compounds."}, "notes": ["Whether the gap is direct is judged in the zone of the magnetic cell, which is twice as large as the crystal's primitive cell and folds its bands.", "With divalent europium this gap depends on the code: VASP's is usually about 0.3 eV narrower than our DFT code's.", "HSE06 with spin–orbit coupling isn't set up here for magnets.", "The remaining notes are on the crystal's structure and ground state.", "r²SCAN can make the volume of a compound of divalent Eu 5% too small.", "r²SCAN can choose the wrong magnetic order in a metal."], "caution": "The crystal's structure or ground state is in some doubt; see the notes after the results.", "values": {"band_gap_eV": 0.81, "gap_type": "direct", "least_direct_gap_eV": 0.81, "band_gap_with_spin_orbit_eV": null}, "structure": {"cell": {"a": 16.751, "b": 3.811, "c": 8.156, "beta": 103.13}, "sites": [["Ag", "4i", 0.024, 0, 0.7134], ["Eu", "4i", 0.3649, 0, 0.9263], ["Sc", "4i", 0.3329, 0, 0.4134], ["S", "2a", 0, 0, 0], ["S", "2d", 0, 0.5, 0.5], ["S", "4i", 0.1741, 0, 0.3683], ["S", "4i", 0.1832, 0, 0.8145]], "relaxed_in": "r²SCAN", "starting_structure": "a calculated one from the Open Quantum Materials Database"}, "ground_state": {"method": "r²SCAN", "program": "our DFT code", "energy_above_hull_meV_per_atom": 51, "band_gap_eV": 0.0, "magnetic_order": "antiferromagnetic", "kind_of_order_is_decided_in_this_method": false}, "notes_on_the_results": {"notes": ["The structure was relaxed as a metal's, since r²SCAN leaves it no gap.", "The remaining notes are on the crystal's structure and ground state.", "The magnetic order is undecided, since the lowest states are too close to rank with confidence.", "r²SCAN puts europium's filled 4f states too high, which often closes a gap. In that functional the crystal's electrons nearly fill whole bands, so the real one may well be a semiconductor."]}, "run_times": {"this_property": ["Our DFT code, HSE06 single point with band energies, 3 runs (24 atoms, 42 k-points, spin-polarised): from 1.9 min to 2.9 min (both of those: bands at 14 k-points) on 32 vCPUs (Intel Xeon), summing to 6.7 min.", "Our DFT code, PBEsol+U single point, 2 runs (24 atoms, 6 k-points, spin-polarised): 12 to 19 s each on 4 vCPUs.", "Our DFT code, PBEsol+U search for the lowest filling of the orbitals (24 atoms, 6 k-points, spin-polarised, light settings): 16 s on 4 vCPUs (AMD EPYC).", "Together these used 3.6 vCPU-hours."]}}